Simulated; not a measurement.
{"series": "Core levels after adsorption of S on bare silicides and aluminides", "what_changes": "the compound", "about": "These values are gathered from the members' own records, and the series may have further members that aren't given here. A pair of members is compared in the methods that have both. The methods disagree on it if two put it in opposite orders, each by more than any stated margin, and it's otherwise too close to tell if one is within that margin. Signs are counted likewise. A percentage is null where the mean size is within the margin. Agreement between methods doesn't show that they're right.", "quantities": [{"quantity": "S 2p3/2 binding energy from the Fermi level, in eV", "methods_and_checks": ["Plane-wave PAW DFT in VASP 6.6.1, as the difference of total energies with and without a core hole, corrected on a surface for the hole's periodic images. Each functional takes the same structure, which r²SCAN+rVV10 in our DFT code relaxed, mostly from a learned potential's proposal. Each element's binding energies are tied to one measured line, so the functionals' agreement on their size shows little, and it's their changes between members that test them. The runs have a frozen core, and on our test molecules r²SCAN's 2p shifts of Al, Si, P and S were on average 6 to 7% larger than all-electron PySCF's, by up to 0.6 eV, and some metals' were off by as large a share or more. A small shift whose initial- and final-state parts nearly cancel can be off by a larger one. A member with unlike atoms of an element gives the sort that its note names. Unless the quantity names an element, that atom can be of another element from one member to the next, as the one that binds comes first. Outside metals each face has its own zero, its vacuum level, so a change of binding energy between faces includes that of their potentials, and spectra wouldn't show it as it stands. Members can differ in their site and coverage, and their own records have the known errors."], "members": [{"member": "bare C54-TiSi₂(001)", "note": "2p3/2 of S, bonded to 2 Si and 2 Ti of the surface; its sort is unchecked against measurements", "r²SCAN": 162.47, "RPBE": 162.46, "PBEsol": 162.54}, {"member": "bare CoSi₂(111), ending in a Si–Co–Si trilayer", "note": "2p3/2 of S, bonded to 3 Si of the surface; its sort is unchecked against measurements", "r²SCAN": 161.64, "RPBE": 161.69, "PBEsol": 161.79}, {"member": "bare NiSi(010), in the setting Pnma, whose b is the shortest axis", "note": "2p3/2 of S, bonded to 2 Si and Ni of the surface; its sort is unchecked against measurements", "r²SCAN": 161.76, "RPBE": 161.81, "PBEsol": 161.89}, {"member": "bare NiAl(110)", "note": "2p3/2 of S, bonded to 2 Ni and 2 Al of the surface; its sort is unchecked against measurements", "r²SCAN": 161.43, "RPBE": 161.53, "PBEsol": 161.63}, {"member": "bare RuAl(110)", "note": "2p3/2 of S, bonded to 2 Ru and Al of the surface; its sort is unchecked against measurements", "r²SCAN": 161.3, "RPBE": 161.39, "PBEsol": 161.49}], "agreement": {"margin": 0.1, "all methods": {"on_each_member's_sign": {"agree": 5, "disagree": 0}, "on_each_pair's_order": {"agree": 9, "disagree": 0, "too_close_to_tell": 1}}, "RPBE against r²SCAN": {"on_each_member's_sign": {"agree": 5, "disagree": 0}, "on_each_pair's_order": {"agree": 10, "disagree": 0}, "mean_difference": 0.056, "mean_absolute_difference_as_percent_of_the_mean_size": 0.0, "mean_absolute_difference_in_changes_between_members_as_percent_of_their_mean_size": 9.7}, "PBEsol against r²SCAN": {"on_each_member's_sign": {"agree": 5, "disagree": 0}, "on_each_pair's_order": {"agree": 9, "disagree": 0, "too_close_to_tell": 1}, "mean_difference": 0.148, "mean_absolute_difference_as_percent_of_the_mean_size": 0.1, "mean_absolute_difference_in_changes_between_members_as_percent_of_their_mean_size": 12.0}}}, {"quantity": "shift from the substrate's own line, of a surface atom that the species has changed, in eV", "methods_and_checks": ["Plane-wave PAW DFT in VASP 6.6.1, as the difference of total energies with and without a core hole, corrected on a surface for the hole's periodic images. Each functional takes the same structure, which r²SCAN+rVV10 in our DFT code relaxed, mostly from a learned potential's proposal. Each element's binding energies are tied to one measured line, so the functionals' agreement on their size shows little, and it's their changes between members that test them. The runs have a frozen core, and on our test molecules r²SCAN's 2p shifts of Al, Si, P and S were on average 6 to 7% larger than all-electron PySCF's, by up to 0.6 eV, and some metals' were off by as large a share or more. A small shift whose initial- and final-state parts nearly cancel can be off by a larger one. A member with unlike atoms of an element gives the sort that its note names. Unless the quantity names an element, that atom can be of another element from one member to the next, as the one that binds comes first. Outside metals each face has its own zero, its vacuum level, so a change of binding energy between faces includes that of their potentials, and spectra wouldn't show it as it stands. Members can differ in their site and coverage, and their own records have the known errors."], "members": [{"member": "bare C54-TiSi₂(001)", "note": "2p3/2 of surface Ti bonded to 8 Si, and to S of the species; its sort is unchecked against measurements", "r²SCAN": 0.42, "RPBE": 0.4, "PBEsol": 0.4}, {"member": "bare CoSi₂(111), ending in a Si–Co–Si trilayer", "note": "2p3/2 of surface Si bonded to 2 Co and 2 Si, and to S of the species; its sort is unchecked against measurements", "r²SCAN": -0.17, "RPBE": -0.17, "PBEsol": -0.12}, {"member": "bare NiSi(010), in the setting Pnma, whose b is the shortest axis", "note": "2p3/2 of surface Ni bonded to 4 Si, and to S of the species; its sort is unchecked against measurements", "r²SCAN": -0.74, "RPBE": -0.71, "PBEsol": -0.7}, {"member": "bare NiAl(110)", "note": "2p3/2 of surface Ni bonded to 6 Al and 3 Ni, and to S of the species; its sort is unchecked against measurements", "r²SCAN": -0.32, "RPBE": -0.31, "PBEsol": -0.3}, {"member": "bare RuAl(110)", "note": "3d5/2 of surface Ru bonded to 6 Al and 4 Ru, and to S of the species; its sort is unchecked against measurements", "r²SCAN": 0.32, "RPBE": 0.29, "PBEsol": 0.29}], "agreement": {"margin": 0.1, "all methods": {"on_each_member's_sign": {"agree": 5, "disagree": 0}, "on_each_pair's_order": {"agree": 9, "disagree": 0, "too_close_to_tell": 1}}, "RPBE against r²SCAN": {"on_each_member's_sign": {"agree": 5, "disagree": 0}, "on_each_pair's_order": {"agree": 9, "disagree": 0, "too_close_to_tell": 1}, "mean_difference": -0.002, "mean_absolute_difference_as_percent_of_the_mean_size": 4.6, "mean_absolute_difference_in_changes_between_members_as_percent_of_their_mean_size": 5.1}, "PBEsol against r²SCAN": {"on_each_member's_sign": {"agree": 5, "disagree": 0}, "on_each_pair's_order": {"agree": 9, "disagree": 0, "too_close_to_tell": 1}, "mean_difference": 0.012, "mean_absolute_difference_as_percent_of_the_mean_size": 8.1, "mean_absolute_difference_in_changes_between_members_as_percent_of_their_mean_size": 7.4}}}]}